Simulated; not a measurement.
{"formula": "ZrCr2Al4", "space_group": "I4/mmm", "property": "optical response and colour of a metal", "method": {"name": "r²SCAN", "program": "dft", "known_error": "In our tests on 21 metals, its reflectance near 633 nm missed the measured one by 4 percentage points in the median, but by 19 to 28 in copper, TiN and AuAl₂, and in an earlier test by 38 in VN."}, "notes": ["The spectrum is that of independent particles, without local fields or spin–orbit coupling. The free electrons' damping isn't calculated, but taken as 0.1 eV. The transitions between bands are smeared by 0.1 eV, and their lifetimes, which would smooth peaks and dips, are left out.", "A reflectance is a flat surface's at normal incidence, and the colour is that of its mirror reflection in daylight. They and ε are means over polarisations. The film is free-standing and has that mean ε, and the sunlight is AM1.5G. The sphere is far smaller than the wavelength, and a value for a range is a mean over photon energy. The dip is the lowest clear local minimum from 390 to 750 nm, and its place is only rough.", "These are the figures of the magnetic order that is given, and can change much with that order. The plasma energy and colour can be far off if the moments are false.", "The remaining notes are on the crystal's structure and ground state.", "r²SCAN puts the magnetic metals Cr, Fe and Co too low in energy beside many of their compounds, so one that has been made can seem unstable, most of all where that element is among its competing phases.", "r²SCAN can give a metal moments that are too large, or that the real one lacks, and can choose the wrong order."], "caution": "Some of these results are doubtful; see the notes after them.", "values": {"unscreened_plasma_energy_of_free_electrons_eV": null, "polarisation_of_plasmon_and_onset": "none, as they are those of the mean ε", "lowest_plasmon_eV": null, "interband_onset_eV": null, "reflectance_percent": {"450 nm": 52, "550 nm": 46, "633 nm": 51, "650 nm": 51}, "permittivity_at_633_nm": {"ε1": 5.9, "ε2": 23}, "dip_in_reflectance": {"wavelength_nm": 520, "reflectance_percent": 43}, "interband_ε2": {"0.5 eV": 58, "0.75 eV": 39, "1 eV": 28, "1.25 eV": 25, "1.5 eV": 25, "2 eV": 22, "3 eV": 18, "5 eV": 10}, "colour_CIELAB": {"L*": 74, "a*": 7, "b*": -4, "C*": 8}, "sunlight_absorbed_by_an_opaque_piece_percent": 48, "daylight_through_a_10_nm_film_percent": 25, "width_of_hyperbolic_range_eV": 0.0, "absorption_of_a_small_sphere_in_water_um2_per_um3": {"400 to 700 nm": 10, "700 to 1350 nm": 4.2}, "mean_interband_ε2_from_800_to_2500_nm": 33}, "structure": {"cell": {"a": 6.594, "c": 5.106}, "sites": [["Zr", "2a", 0, 0, 0], ["Cr", "4d", 0, 0.5, 0.25], ["Al", "8h", 0.3046, 0.3046, 0]], "relaxed_in": "r²SCAN", "starting_structure": "a calculated one from the Alexandria database"}, "ground_state": {"method": "r²SCAN", "program": "dft", "energy_above_hull_meV_per_atom": 68, "magnetic_order": "antiferromagnetic"}, "notes_on_the_results": {"notes": ["In this method it is a semimetal, whose few free carriers depend on how the Fermi level is smeared. Their plasma energy comes out about 1.1 eV (1.2 across c and 0.8 along c), which is too rough to count as a value, and the plasmon gets none either.", "Up to 8 eV, the mean ε₂ of the transitions between bands has local peaks of 57 at 0.5 eV, 23 at 2.8 eV and 12 at 5.7 eV. It is already over 1 at 0.3 eV, the lowest energy that is looked at, so no onset is given.", "At 633 nm, by axis, ε is 6.8 + 17i across c and 4.2 + 35i along c. Depending on the polarisation, it reflects 46% across c and 61% along c, a contrast of 15 points.", "Between 0.5 and 5 eV, a small sphere of it in water absorbs with its most prominent peak at 2.28 eV, where its cross-section for each volume is 11 μm² per μm³ and ε is 4.5 + 16i for the polarisation that absorbs most. By 5 eV that cross-section has risen further, to 46. The sphere's plasmon needs ε₁ near −3.5 and a small ε₂.", "From 5.10 eV to 5.75 eV, ε₁ is negative for one polarisation and positive for another, and that is the widest of several such stretches. But to count as hyperbolic it has to be larger in size than ε₂ in both, and no such range is 0.05 eV wide. Within that stretch it comes nearest at 5.56 eV, where ε is −3.4 + 12i across c and 1.8 + 11i along c."]}, "run_times": {"this_property": ["r²SCAN single point with independent-particle optics (14 atoms, 384 k-points, 96-point k-mesh for the optics, 150 bands, k·p interpolation between the k-points, spin-polarised): 45 s on 16 vCPUs (AMD EPYC)."]}}